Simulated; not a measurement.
{"material": "amorphous Zn₄₇Si₂₁Sn₁₇W₁₅ oxide", "family": "amorphous oxide semiconductors", "design": {"base": "Zn", "second": "W", "second_percent": 15, "third": "Si", "third_percent": 21, "fourth": "Sn", "fourth_percent": 17}, "nominal_atomic_percent": {"O": 62.69, "Si": 7.84, "Sn": 6.34, "W": 5.6, "Zn": 17.54}, "method": "One cell of this glass, which learned potentials quenched from the melt and DFT then relaxed. One cell's values scatter about the glass's. Springs kept the hot anions from pairing. So fast a quench leaves more disorder than a real glass has, and the composition may really crystallise or unmix. VASP then calculated the cells in r²SCAN+rVV10 at one k-point, without spin. A cell counts as relaxed if no force is over 0.15 eV/Å. A learned potential proposes how the ions follow a strain or a field, and directions in which it slides are pinned. That can leave one cell's modulus a fifth too high. The moduli are Voigt's averages, an upper bound. Neighbours are counted within 1.32 times the cation's usual distance to its three nearest anions, and their means are over the cations. The mean bond length averages each kind of bond's median. The formation energy is from the elements' crystals and molecules, whose runs had their own cutoff and k-meshes, with no correction. The electrons' responses are plain r²SCAN's. The spectrum is of independent electrons on a finer mesh, with the empty bands raised by HSE06's shift. Tauc's line is fitted where α is 30,000 to 200,000 per cm, and no gap is given where it ends well below the cells' lowest transitions. The index is at 633 nm, from ε∞ in a finite field, with that spectrum's dispersion.", "check_against_measurements": {"summary": "Against measurements on dense films and bulk glasses of oxides and oxynitrides, this method's mean error, and its root-mean-square error in a change, were: density 1% low and 5% (45 cases); Young's modulus 18% low and 21% (29 cases); index 1% high and 3% (34 cases); dielectric constant κ 3% low and 37% (76 cases); Tauc gap 13% low and 23% (31 cases, and 1 with no value). Over amorphous materials of all sorts, they were 1% high and 2% for 50 bond lengths, and 1% high and 13% for 53 coordination numbers. No formation energy or thermal conductivity was compared.", "properties": {"density": {"bar": "met", "least_change_taken_as_resolved": "12%"}, "Young's modulus": {"bar": "missed, with an error in a change of 21% (23% among films), against a bar of 11% and 64% for predicting no change", "least_change_taken_as_resolved": "26%"}, "refractive index": {"bar": "missed, with an error in a change of 4.1% among films, against a bar of 3.5% and 19% for predicting no change", "least_change_taken_as_resolved": "7%"}, "dielectric constant κ": {"bar": "missed, with an error in a change of 37% (45% among films), against a bar of 15% and 90% for predicting no change", "least_change_taken_as_resolved": "57%"}, "mean bond length": {"bar": "missed, with an error in a change of 2.7% among films, against a bar of 2% and 22% for predicting no change", "least_change_taken_as_resolved": "4%"}, "mean coordination number": {"bar": "missed, with an error in a change of 13% (15% among films), against a bar of 10% and 69% for predicting no change", "least_change_taken_as_resolved": "17%"}}}, "atoms_in_the_cell": {"O": 64, "Si": 8, "Sn": 6, "W": 6, "Zn": 18}, "density_g_per_cm3": 5.306, "youngs_modulus_gpa": 77.673, "mean_coordination": 4.579, "mean_bond_length_angstrom": 1.909, "formation_energy_ev_per_atom": -2.101, "static_dielectric_constant": 10.418, "refractive_index": 1.867, "tauc_gap_ev": 4.19, "bulk_modulus_gpa": 57.378, "shear_modulus_gpa": 30.475, "electronic_dielectric_constant": 3.371, "hse06_gap_between_levels_at_gamma_ev": 3.925, "failures": [], "structure_from_the_learned_potential": {"cubic_cell_side_angstrom": 11.053, "positions_angstrom": {"O": [[6.966, 9.841, 7.76], [10.442, 9.527, 2.569], [0.6, 7.856, 7.079], [5.407, 6.764, 4.223], [4.889, 10.113, 2.751], [1.625, 4.089, 1.689], [6.842, 3.325, 1.278], [4.244, 1.624, 5.911], [7.289, 3.915, 8.96], [9.412, 4.517, 1.06], [2.922, 6.703, 6.367], [8.674, 9.458, 4.691], [2.427, 4.314, 9.104], [7.119, 8.5, 2.777], [0.037, 5.359, 9.909], [1.817, 0.91, 0.943], [6.804, 6.852, 8.331], [9.225, 0.854, 3.94], [9.742, 5.132, 6.012], [9.141, 8.165, 8.07], [2.537, 6.558, 3.082], [7.558, 8.97, 10.499], [7.912, 6.942, 5.445], [0.694, 4.897, 4.34], [10.048, 2.776, 7.913], [7.101, 0.052, 1.411], [4.259, 1.533, 1.945], [2.498, 9.183, 5.615], [10.864, 10.774, 8.629], [4.586, 5.639, 9.469], [8.309, 1.172, 9.75], [3.715, 4.163, 4.603], [0.069, 9.916, 5.037], [8.812, 3.503, 3.72], [5.578, 1.847, 9.833], [5.95, 2.647, 4.057], [5.233, 8.563, 9.351], [7.57, 5.691, 3.048], [10.386, 7.48, 4.332], [4.498, 10.312, 11.042], [9.09, 0.362, 6.478], [4.534, 4.016, 7.174], [10.826, 2.128, 2.592], [1.996, 10.981, 3.554], [5.05, 7.701, 1.027], [2.27, 10.42, 9.828], [10.721, 2.668, 5.275], [6.629, 1.694, 7.256], [5.864, 9.076, 5.474], [10.505, 10.768, 0.357], [0.511, 7.981, 10.201], [3.927, 3.872, 0.262], [4.34, 10.965, 8.006], [6.549, 4.388, 5.948], [1.049, 4.304, 6.933], [2.431, 6.191, 10.941], [0.206, 6.761, 1.271], [0.136, 2.547, 10.558], [6.861, 0.303, 4.865], [2.885, 8.57, 8.19], [2.208, 9.101, 1.426], [1.492, 1.792, 8.452], [1.49, 0.563, 6.155], [7.184, 5.958, 0.193]], "Si": [[9.885, 2.321, 3.866], [0.751, 6.486, 10.813], [3.362, 4.95, 10.27], [10.159, 9.049, 4.06], [2.179, 8.083, 6.819], [1.602, 10.434, 5.018], [0.055, 4.263, 5.66], [8.417, 0.014, 5.067]], "Sn": [[0.764, 0.671, 10.19], [3.245, 10.755, 1.808], [8.063, 4.946, 4.866], [6.064, 9.408, 1.214], [0.484, 3.673, 8.917], [10.79, 1.096, 7.168]], "W": [[3.883, 9.786, 9.275], [6.697, 7.957, 4.44], [4.994, 3.222, 5.439], [7.739, 4.842, 1.423], [7.465, 8.471, 8.726], [7.064, 2.152, 8.918]], "Zn": [[0.529, 6.5, 3.131], [5.607, 6.848, 10.48], [2.36, 4.544, 3.311], [5.976, 0.794, 3.095], [3.191, 7.453, 1.495], [2.966, 1.319, 7.327], [5.291, 2.442, 0.566], [2.726, 2.645, 1.319], [0.222, 0.277, 2.224], [5.876, 11.006, 6.521], [10.942, 8.853, 8.643], [5.969, 5.059, 8.057], [2.89, 4.987, 7.283], [0.303, 8.873, 0.933], [9.942, 7.163, 6.315], [10.985, 3.473, 1.181], [8.614, 0.057, 0.26], [3.577, 6.768, 4.6]]}}, "structure_relaxed_by_dft": {"cubic_cell_side_angstrom": 10.989, "positions_angstrom": {"O": [[6.944, 9.83, 7.646], [10.344, 9.458, 2.573], [0.641, 7.763, 7.055], [5.414, 6.692, 4.128], [4.836, 10.017, 2.762], [1.641, 4.083, 1.641], [6.801, 3.37, 1.3], [4.183, 1.558, 5.814], [7.282, 3.888, 8.936], [9.395, 4.523, 1.038], [2.966, 6.618, 6.362], [8.587, 9.385, 4.697], [2.409, 4.226, 9.115], [7.117, 8.484, 2.737], [0.024, 5.354, 9.818], [1.81, 0.911, 0.924], [6.788, 6.83, 8.328], [9.149, 0.84, 3.905], [9.684, 5.091, 6.013], [9.11, 8.138, 7.975], [2.527, 6.503, 3.085], [7.638, 9.036, 10.41], [7.848, 6.925, 5.457], [0.686, 4.826, 4.311], [9.949, 2.777, 7.87], [7.019, 0.099, 1.365], [4.251, 1.522, 1.959], [2.505, 9.133, 5.625], [10.748, 10.718, 8.574], [4.537, 5.621, 9.361], [8.247, 1.104, 9.585], [3.717, 4.173, 4.615], [0.052, 9.824, 5.043], [8.77, 3.509, 3.704], [5.535, 1.821, 9.756], [5.979, 2.674, 4.063], [5.305, 8.601, 9.294], [7.597, 5.733, 3.044], [10.302, 7.396, 4.325], [4.443, 10.28, 0.005], [8.978, 0.391, 6.444], [4.516, 3.907, 7.188], [10.799, 2.119, 2.606], [1.964, 10.899, 3.542], [5.019, 7.661, 0.972], [2.237, 10.382, 9.723], [10.644, 2.624, 5.275], [6.515, 1.762, 7.116], [5.77, 9.009, 5.435], [10.422, 10.689, 0.355], [0.515, 7.956, 10.137], [3.977, 3.885, 0.301], [4.303, 10.923, 7.959], [6.5, 4.414, 5.959], [1.057, 4.268, 6.912], [2.419, 6.166, 10.878], [0.188, 6.717, 1.268], [0.066, 2.522, 10.504], [6.774, 0.29, 4.799], [2.93, 8.462, 8.183], [2.181, 9.038, 1.401], [1.462, 1.788, 8.416], [1.454, 0.565, 6.126], [7.179, 6.011, 0.189]], "Si": [[9.819, 2.304, 3.853], [0.742, 6.459, 10.746], [3.357, 4.923, 10.232], [10.071, 8.967, 4.062], [2.218, 7.998, 6.797], [1.584, 10.355, 5.012], [0.053, 4.221, 5.648], [8.326, 0.012, 5.035]], "Sn": [[0.73, 0.666, 10.131], [3.206, 10.685, 1.821], [8.015, 4.946, 4.858], [6.016, 9.367, 1.219], [0.453, 3.65, 8.877], [10.687, 1.102, 7.114]], "W": [[3.861, 9.738, 9.231], [6.659, 7.924, 4.399], [4.984, 3.173, 5.45], [7.726, 4.876, 1.413], [7.443, 8.481, 8.653], [7.008, 2.132, 8.804]], "Zn": [[0.525, 6.436, 3.119], [5.594, 6.829, 10.343], [2.357, 4.474, 3.29], [5.924, 0.819, 3.066], [3.177, 7.393, 1.503], [2.931, 1.321, 7.282], [5.311, 2.408, 0.569], [2.737, 2.626, 1.284], [0.187, 0.262, 2.215], [5.74, 10.933, 6.427], [10.909, 8.814, 8.575], [5.976, 5.038, 7.985], [2.9, 4.93, 7.317], [0.265, 8.821, 0.937], [9.881, 7.118, 6.322], [10.929, 3.45, 1.195], [8.512, 10.932, 0.15], [3.612, 6.537, 4.596]]}}, "run_times": ["melt and quench on the learned potential PET-MAD-S 1.6 (with VASP's single points, to correct its pressure), 6 runs (99 to 102 atoms): 2,474 to 6,279 s each on 16 vCPUs (AMD EPYC).", "r²SCAN+rVV10 relaxation in VASP, 6 runs (99 to 102 atoms): 1,682 to 8,445 s each on 16 vCPUs (AMD EPYC, Intel Xeon).", "r²SCAN response to a field in VASP, 4 runs (99 to 102 atoms): 2,449 to 4,119 s each on 16 vCPUs (AMD EPYC, Intel Xeon).", "r²SCAN+rVV10 force constants in VASP, 4 runs (99 to 102 atoms): 1,853 to 2,140 s each on 16 vCPUs (AMD EPYC, Intel Xeon).", "r²SCAN+rVV10 elastic constants in VASP, 6 runs (99 to 102 atoms): 2,310 to 4,096 s each on 16 vCPUs (AMD EPYC, Intel Xeon).", "HSE06 levels in VASP, 4 runs (99 to 102 atoms): 252 to 373 s each on 16 vCPUs (AMD EPYC, Intel Xeon).", "r²SCAN optical spectrum in VASP, 4 runs (99 to 102 atoms): 1,080 to 2,328 s each on 16 vCPUs (AMD EPYC, Intel Xeon)."]}